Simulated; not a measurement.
{"formula": "BaSr2GaO4F", "space_group": "I4/mcm", "property": "infrared spectrum", "method": {"name": "r²SCAN, from the harmonic vibrations at Γ and the Born charges", "program": "dft", "known_error": "In our tests of r²SCAN on 200 measured infrared and Raman lines of 41 crystals, half of the frequencies were within 1.6% and nine in ten within 7%, soft ones worst, but no intensity was compared with a measurement."}, "notes": ["By symmetry, the optical modes are 3A1g + 2B1g + 4B2g + 6Eg, seen in Raman spectra alone; 5A2u + 8Eu, seen in infrared spectra alone; and 2A1u + 3A2g + 3B1u + B2u, seen in neither.", "The lines are at their harmonic, transverse frequencies. Stability away from Γ wasn't calculated. Only some are described one by one, mostly the strongest. Intensities are areas, averaged over directions and for a mole of the formula as it's written. A relative one has the largest as 100, and is null where symmetry forbids the line. Brackets give the direction of the field that is absorbed. Only the main shares of the kinetic energy are given. A line with no motion named may still stretch bonds.", "The remaining notes are on the crystal's structure and ground state.", "The gap in r²SCAN is typically 20 to 30% too narrow, by our tests."], "caution": "Some of these results are doubtful; see the notes after them.", "structure": {"cell": {"a": 6.904, "c": 11.424}, "sites": [["Ba", "4a", 0, 0, 0.25], ["Sr", "8h", 0.1676, 0.6676, 0], ["Ga", "4b", 0, 0.5, 0.25], ["O", "16l", 0.1432, 0.6432, 0.3576], ["F", "4c", 0, 0, 0]], "relaxed_in": "r²SCAN", "starting_structure": "a calculated one from the Materials Cloud three-dimensional crystals database, as copied in the data set Massive Atomic Diversity"}, "values": {"infrared_active_lines": 13, "strongest_line_cm-1": 594, "its_intensity_km_per_mol": 794, "total_intensity_km_per_mol": 4704, "highest_polar_longitudinal_frequency_cm-1": 678, "lines": [{"frequency_cm-1": 78, "symmetry": "Eg", "relative_intensity": null, "raman_active": true, "kinetic_energy": "Ba 87%"}, {"frequency_cm-1": 156, "symmetry": "Eu (⊥ c)", "relative_intensity": 37, "raman_active": false, "kinetic_energy": "Sr 58%, Ga 28%"}, {"frequency_cm-1": 174, "symmetry": "Eu (⊥ c)", "relative_intensity": 86, "raman_active": false, "kinetic_energy": "Sr 67%, O 18%"}, {"frequency_cm-1": 207, "symmetry": "A2u (∥ c)", "relative_intensity": 87, "raman_active": false, "kinetic_energy": "Sr 41%, F 34%, O 22%"}, {"frequency_cm-1": 255, "symmetry": "Eu (⊥ c)", "relative_intensity": 57, "raman_active": false, "kinetic_energy": "F 55%, O 21%, Ga 20%"}, {"frequency_cm-1": 260, "symmetry": "Eu (⊥ c)", "relative_intensity": 31, "raman_active": false, "kinetic_energy": "F 92%"}, {"frequency_cm-1": 319, "symmetry": "Eu (⊥ c)", "relative_intensity": 61, "raman_active": false, "kinetic_energy": "O 49%, F 33%, Ga 17%"}, {"frequency_cm-1": 594, "symmetry": "Eu (⊥ c)", "relative_intensity": 100, "raman_active": false, "kinetic_energy": "O 89%", "motion": "stretches Ga–O antisymmetrically"}, {"frequency_cm-1": 608, "symmetry": "A2u (∥ c)", "relative_intensity": 75, "raman_active": false, "kinetic_energy": "O 84%, Ga 16%", "motion": "stretches Ga–O antisymmetrically"}, {"frequency_cm-1": 659, "symmetry": "A1g", "relative_intensity": null, "raman_active": true, "kinetic_energy": "O 100%", "motion": "stretches Ga–O symmetrically"}], "all_absorbing_lines_cm-1": [99, 121, 156, 174, 198, 200, 207, 255, 260, 319, 330, 594, 608], "their_relative_intensities": [10, 12, 37, 86, 4, 4, 87, 57, 31, 61, 30, 100, 75]}, "ground_state": {"method": "r²SCAN", "program": "dft", "energy_above_hull_meV_per_atom": 0, "magnetic_order": "none"}, "notes_on_the_results": {"notes": ["The second strongest line, at 207 cm⁻¹, is 87% as strong as the strongest, so a small error could make them change places.", "The Born charges, as means over directions and each element's atoms, are 2.61 for Ba, 2.52 for Sr, 2.51 for Ga, −2.19 for O and −1.41 for F."]}, "run_times": {"this_property": ["r²SCAN DFPT Γ-point phonons, permittivity and Born charges with their ground state (18 atoms, 32 k-points, 64-point k-mesh for the field's response in a reduced basis): 3.3 min on 16 vCPUs (AMD EPYC)."]}}